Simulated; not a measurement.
{"title": "As in place of Ge, by its depth in Ge(111)-2×2 with adatoms", "sort": "surface segregation", "process": "epitaxy on Ge from the vapour, or its doping, pretreatment or contamination", "equation": "As (deep) + Ge (shallow) → As (shallow) + Ge (deep)", "surface": "Ge(111)-2×2 with adatoms: one adatom over a second-layer atom (the T4 site) and one rest atom in each 2×2 unit, as a model of the clean face's larger reconstruction. It is clean.", "series": [{"series": "surface segregation, as the crystal changes (dopant: As; face: (111)-2×2 with adatoms; cover: none)", "what_changes": "the crystal", "here": "Ge"}, {"series": "surface segregation, as the face changes (dopant: As; crystal: Ge; cover: none)", "what_changes": "the face", "here": "(111)-2×2 with adatoms"}, {"series": "surface segregation, as the dopant changes (crystal: Ge; face: (111)-2×2 with adatoms; cover: none)", "what_changes": "the dopant", "here": "As"}], "method": {"slab": "The slab has 10 atomic layers, and was built at the bulk's r²SCAN+rVV10 lattice constants. Its lowest two layers are held, as is the underside's ending of H. The top's reconstruction and cover were chosen, and weren't tested against others. The dopant was relaxed from the lattice's sites. No other form, such as an interstitial, was searched for. For this record DFT relaxed all but the 36 held atoms of the slab's 135 (Ge₁₂₂AsH₁₂), in a periodic cell of 13.86 by 13.86 Å at 60° (1.66 nm²) that is 30 Å high.", "dft": "Plane-wave PAW DFT in our DFT code, with a cutoff of 510 eV (around which the plane waves fade out), a 2×2 mesh of k-points shifted from Γ by 0.5 and 0.5 of a step, Gaussian smearing of 0.02 eV and a dipole correction. Structures were converged on r²SCAN+rVV10's own forces, to 0.03 eV/Å unless a doubt says otherwise, by our optimiser, in which a learned potential only chooses the next point. Each energy is then a single point with a search for lower electronic states, magnetic ones included. The values in HSE06-D3(BJ), rev-vdW-DF2 and RPBE are such single points on r²SCAN+rVV10's structures, and not those methods' own minima or saddles. RPBE has no dispersion term, so can put a state that dispersion binds, as it does a large adsorbed molecule, far too high.", "search": "Each slab was relaxed by DFT from the built lattice, with no search for rebuilt forms, so a lower form may exist.", "warnings": "The optimiser's points go through the program's interface for dynamics, which can warn of a trajectory's energy whenever the search jumps to an unrelated structure. A real change of electronic state at a given structure shows against its single point, and is then listed as a doubt."}, "known_errors": ["This sort of step missed our check against measurements. Against 6 measured segregation enthalpies on Si(001) and Ge(001), r²SCAN+rVV10 was off by 0.29 eV on average (53% of their mean size), and too low in 4. On the same structures the error was 0.30 eV (53%) in HSE06-D3(BJ), 0.26 eV (47%) in rev-vdW-DF2, 0.28 eV (51%) in RPBE. Of 9 differences over 0.3 eV between those cases, r²SCAN+rVV10 had the right sign in 8, and was off by 0.39 eV (72%) on average. The references are all one laboratory's, from growth that may not have reached equilibrium, and no compound was checked.", "On our structures, mostly of non-metals, VASP's single points repeated 133 of r²SCAN+rVV10's barriers to 0.008 eV on average (1% of their mean size), and 159 reaction energies to 0.012 eV (1%). A finer k-mesh moved such values by under 0.01 eV on average (under 1%), and by 0.17 eV at most.", "Segregation energies can depend more on the k-mesh than that average, where the dopant gives a carrier. A dopant can also give its carrier to the surface's own states, and its energy then needn't have levelled off by the deep reference's layer.", "Energies are electronic ones, extrapolated to no smearing, with no zero-point, thermal or entropy terms and no spin–orbit coupling. They hold for this slab and coverage, and the slab's size wasn't varied for this case."], "doubts": ["Some of these results are doubtful; see the notes after them."], "values": [{"quantity": "segregation energy to an adatom's place", "definition": "The neutral slab's energy with the As atom there, less that with it in the sixth atomic layer, so it's negative where the shallower site is favoured. There is one As atom to 166 Å² of the face, so neither state is the dilute bulk's. Where a layer has several such sites, the lowest counts.", "eV": {"r²SCAN+rVV10": -0.45, "HSE06-D3(BJ)": -0.38, "rev-vdW-DF2": -0.34, "RPBE": -0.34}, "agreement": "The slab's 3 methods with dispersion agree on the sign, and span 0.11 eV, or 24% of r²SCAN+rVV10's value. RPBE, without dispersion, has the same sign as r²SCAN+rVV10."}, {"quantity": "segregation energy to the top atomic layer (a site that bears an adatom)", "definition": "As for the value before, at this site.", "eV": {"r²SCAN+rVV10": -0.64, "HSE06-D3(BJ)": -0.62, "rev-vdW-DF2": -0.57, "RPBE": -0.58}, "agreement": "The slab's 3 methods with dispersion agree on the sign, and span 0.07 eV, or 11% of r²SCAN+rVV10's value. RPBE, without dispersion, has the same sign as r²SCAN+rVV10."}, {"quantity": "segregation energy to the top atomic layer (a threefold site)", "definition": "As for the value before, at this site.", "eV": {"r²SCAN+rVV10": -1.05, "HSE06-D3(BJ)": -0.98, "rev-vdW-DF2": -0.83, "RPBE": -0.87}, "agreement": "The slab's 3 methods with dispersion agree on the sign, and span 0.22 eV, or 21% of r²SCAN+rVV10's value. RPBE, without dispersion, has the same sign as r²SCAN+rVV10."}, {"quantity": "segregation energy to the second atomic layer", "definition": "As for the value before, at this site.", "eV": {"r²SCAN+rVV10": -0.56, "HSE06-D3(BJ)": -0.6, "rev-vdW-DF2": -0.53, "RPBE": -0.55}, "agreement": "The slab's 3 methods with dispersion agree on the sign, and span 0.07 eV, or 12% of r²SCAN+rVV10's value. RPBE, without dispersion, has the same sign as r²SCAN+rVV10."}, {"quantity": "segregation energy to the third atomic layer", "definition": "As for the value before, at this site.", "eV": {"r²SCAN+rVV10": -0.23, "HSE06-D3(BJ)": -0.25, "rev-vdW-DF2": -0.2, "RPBE": -0.21}, "agreement": "The slab's 3 methods with dispersion agree on the sign, and span 0.05 eV, or 22% of r²SCAN+rVV10's value. RPBE, without dispersion, has the same sign as r²SCAN+rVV10."}], "states": {"about": "All of these are r²SCAN+rVV10's, unless a key names another method. An atom's number is its place in the cell, and a bonded neighbour is any atom within about 1.3 times the sum of the covalent radii, which at a saddle can be a mere contact. Bader's charges are left out where their basins were doubtful, and on a slab with covalent bonds between like atoms, where their signs can mislead. Löwdin's are on another scale, and are too positive by the electrons that their orbitals miss, as their mean shows. Atoms' moments are Hirshfeld's. A slab's gap and edges are those of the whole thin slab at its k-points, surface states and underside included, so they aren't the material's own. Those points omit Γ, so they can overstate even the slab's gap, and serve only to compare states. The dipole is the whole cell's, and is positive where its positive end is on top.", "each": [{"state": "As in an adatom's place", "formula": "Ge₁₂₂AsH₁₂", "forms_relaxed_by_dft": 1, "bonded_neighbours_Å": {"As134": "Ge4 2.63, Ge2 2.63, Ge6 2.64, Ge16 2.79"}, "loewdin_charges_e": {"As134": 0.04, "mean of all atoms": 0.03}, "moments_muB": {"cell": 1.0, "As134": 0.27, "Ge28": 0.17}, "gap_eV": {"r²SCAN+rVV10": 0.35, "HSE06-D3(BJ)": 0.6}, "band_edges_from_the_vacuum_eV": {"r²SCAN+rVV10": {"highest_filled": -4.84, "lowest_empty": -4.5}, "HSE06-D3(BJ)": {"highest_filled": -4.92, "lowest_empty": -4.33}}, "dipole_e_Å": -0.31, "positions_Å": "Ge2 9.33 0.17 21.24; Ge4 12.51 2.00 21.24; Ge6 9.33 3.85 21.24; Ge16 10.39 2.01 20.01; As134 10.39 2.00 22.80"}, {"state": "As in the top atomic layer (a site that bears an adatom)", "formula": "Ge₁₂₂AsH₁₂", "forms_relaxed_by_dft": 1, "bonded_neighbours_Å": {"As6": "Ge16 2.49, Ge20 2.56, Ge17 2.56, Ge134 2.73"}, "loewdin_charges_e": {"As6": 0.0, "mean of all atoms": 0.03}, "moments_muB": {"cell": 1.0, "Ge134": 0.16, "Ge2": 0.13, "Ge4": 0.13}, "gap_eV": {"r²SCAN+rVV10": 0.27, "HSE06-D3(BJ)": 0.48}, "band_edges_from_the_vacuum_eV": {"r²SCAN+rVV10": {"highest_filled": -4.65, "lowest_empty": -4.38}, "HSE06-D3(BJ)": {"highest_filled": -4.68, "lowest_empty": -4.2}}, "dipole_e_Å": -0.27, "positions_Å": "As6 9.30 3.89 21.37; Ge16 10.40 1.99 20.18; Ge17 6.83 3.85 20.73; Ge20 10.57 6.01 20.73; Ge134 10.43 1.94 22.93"}, {"state": "As in the top atomic layer (a threefold site)", "formula": "Ge₁₂₂AsH₁₂", "forms_relaxed_by_dft": 1, "bonded_neighbours_Å": {"As3": "Ge14 2.46, Ge17 2.46, Ge15 2.46"}, "loewdin_charges_e": {"As3": -0.04, "mean of all atoms": 0.03}, "moments_muB": {"cell": 1.0, "Ge135": 0.18}, "gap_eV": {"r²SCAN+rVV10": 0.22, "HSE06-D3(BJ)": 0.42}, "band_edges_from_the_vacuum_eV": {"r²SCAN+rVV10": {"highest_filled": -4.5, "lowest_empty": -4.28}, "HSE06-D3(BJ)": {"highest_filled": -4.51, "lowest_empty": -4.09}}, "dipole_e_Å": -0.28, "positions_Å": "As3 5.77 2.00 21.76; Ge14 6.88 0.08 20.71; Ge15 3.54 2.03 20.72; Ge17 6.86 3.95 20.72"}, {"state": "As in the second atomic layer", "formula": "Ge₁₂₂AsH₁₂", "forms_relaxed_by_dft": 2, "bonded_neighbours_Å": {"As16": "Ge28 2.42, Ge6 2.50, Ge2 2.50, Ge4 2.50, Ge134 2.82"}, "loewdin_charges_e": {"As16": 0.09, "mean of all atoms": 0.03}, "moments_muB": {"cell": 1.0, "Ge134": 0.29, "Ge28": 0.11}, "gap_eV": {"r²SCAN+rVV10": 0.35, "HSE06-D3(BJ)": 0.58}, "band_edges_from_the_vacuum_eV": {"r²SCAN+rVV10": {"highest_filled": -4.76, "lowest_empty": -4.41}, "HSE06-D3(BJ)": {"highest_filled": -4.81, "lowest_empty": -4.23}}, "dipole_e_Å": -0.27, "positions_Å": "Ge2 9.31 0.13 21.41; Ge4 12.55 2.00 21.41; Ge6 9.31 3.87 21.41; As16 10.39 2.00 20.16; Ge28 10.39 2.00 17.74; Ge134 10.39 2.00 22.98"}, {"state": "As in the third atomic layer", "formula": "Ge₁₂₂AsH₁₂", "forms_relaxed_by_dft": 2, "bonded_neighbours_Å": {"As28": "Ge16 2.40, Ge38 2.47, Ge42 2.47, Ge40 2.47"}, "loewdin_charges_e": {"As28": 0.11, "mean of all atoms": 0.03}, "moments_muB": {"cell": 1.0, "Ge134": 0.32, "As28": 0.13}, "gap_eV": {"r²SCAN+rVV10": 0.41, "HSE06-D3(BJ)": 0.65}, "band_edges_from_the_vacuum_eV": {"r²SCAN+rVV10": {"highest_filled": -4.87, "lowest_empty": -4.46}, "HSE06-D3(BJ)": {"highest_filled": -4.92, "lowest_empty": -4.27}}, "dipole_e_Å": -0.4, "positions_Å": "Ge16 10.39 2.01 20.14; As28 10.39 2.00 17.74; Ge38 11.61 -0.10 17.29; Ge40 7.96 2.00 17.29; Ge42 11.61 4.10 17.29"}, {"state": "As in the sixth atomic layer", "formula": "Ge₁₂₂AsH₁₂", "forms_relaxed_by_dft": 2, "bonded_neighbours_Å": {"As63": "Ge75 2.46, Ge49 2.48, Ge52 2.48, Ge53 2.49"}, "loewdin_charges_e": {"As63": 0.09, "mean of all atoms": 0.03}, "moments_muB": {"cell": 1.0, "Ge135": 0.21}, "gap_eV": {"r²SCAN+rVV10": 0.23, "HSE06-D3(BJ)": 0.44}, "band_edges_from_the_vacuum_eV": {"r²SCAN+rVV10": {"highest_filled": -4.56, "lowest_empty": -4.33}, "HSE06-D3(BJ)": {"highest_filled": -4.58, "lowest_empty": -4.14}}, "dipole_e_Å": -0.58, "positions_Å": "Ge49 4.62 0.00 14.89; Ge52 8.09 2.00 14.89; Ge53 4.62 4.01 14.90; As63 5.77 2.00 13.98; Ge75 5.78 2.00 11.52"}]}, "notes_on_the_results": {"doubts": ["The program warned of the electronic state or energy of the state “As in the top atomic layer (a site that bears an adatom)” (unconfirmed state)."]}, "run_times": ["r²SCAN+rVV10 relaxation in our DFT code, with the learned potential PET-MAD choosing the steps, 9 runs (135 atoms): 989 to 1,700 s each on 32 vCPUs (AMD EPYC 9755).", "r²SCAN+rVV10 single point in our DFT code, with a search for lower electronic states, 9 runs (135 atoms): 307 to 1,390 s each on 32 vCPUs (AMD EPYC, AMD EPYC 9755, Intel Xeon).", "rev-vdW-DF2 single point in our DFT code, with a search for lower electronic states, 6 runs (135 atoms): 473 to 1,247 s each on 32 vCPUs (AMD EPYC, AMD EPYC 9755, Intel Xeon).", "RPBE single point in our DFT code, with a search for lower electronic states, 6 runs (135 atoms): 286 to 513 s each on 32 vCPUs (AMD EPYC, AMD EPYC 9755, Intel Xeon).", "HSE06-D3(BJ) single point in our DFT code, with a search for lower electronic states, 6 runs (135 atoms): 1,390 to 2,930 s each on 60 vCPUs (Intel Xeon)."]}